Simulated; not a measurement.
{"formula": "YNiRuGe2", "space_group": "I-4m2", "property": "plasma frequency and Fermi velocity", "method": {"name": "r²SCAN", "program": "The DFT code and BoltzTraP2 26.3.1", "known_error": "In our tests on 28 metals, its plasma frequencies missed the measured ones by 13% in the median and were mostly too high, most of all in the magnets Fe and FeSn, at 1.7 and 2.6 times the measured."}, "notes": ["BoltzTraP2 interpolated the bands from 556 irreducible k-points. The sums over the Fermi surface are at 300 K, without spin–orbit coupling. The plasma frequency is Drude's, unscreened. All electrons are taken to have one mean free path λ, which isn't calculated. Correlations that make electrons heavier are left out."], "structure": {"cell": {"a": 4.013, "c": 10.362}, "sites": [["Y", "2a", 0, 0, 0], ["Ni", "2c", 0, 0.5, 0.25], ["Ru", "2d", 0, 0.5, 0.75], ["Ge", "4e", 0, 0, 0.3764]], "relaxed_in": "r²SCAN", "starting_structure": "a calculated one, made by putting other elements into a structure from the Materials Project or the Crystallography Open Database and relaxing it with the learned potential PET-OMat"}, "values": {"plasma_frequency_eV": 4.0, "rms_fermi_velocity_1e5_m_per_s": 4.82, "resistivity_times_mean_free_path_1e-16_ohm_m2": 15.7, "lowest_plasma_frequency_eV": 3.43, "highest_plasma_frequency_eV": 4.96, "resistivity_times_mean_free_path_along_best_axis_1e-16_ohm_m2": 11.4, "resistivity_times_mean_free_path_along_worst_axis_1e-16_ohm_m2": 19.5}, "ground_state": {"method": "r²SCAN", "program": "dft", "energy_above_hull_meV_per_atom": 26, "magnetic_order": "none"}, "notes_on_the_results": {"notes": ["The plasma frequency is 3.43 eV in the ab plane and 4.96 along c, with a root mean square of 4.00. On their own k-mesh, these sums have 0.44 states per eV and atom at the Fermi level.", "The resistivity times λ is 19.5 × 10⁻¹⁶ Ω m² in the ab plane and 11.4 along c, with a harmonic mean of 15.7."]}, "run_times": {"this_property": ["r²SCAN single point with band energies, 4 runs (5 atoms, 512 k-points): from 13 s (bands at 89 k-points) to 30 s (bands at 320 k-points) on 4 vCPUs (AMD EPYC), summing to 92 s.", "r²SCAN single point with band energies (5 atoms, 512 k-points, bands at 556 k-points): 12 s on 16 vCPUs (AMD EPYC).", "BoltzTraP2, band interpolation and Boltzmann transport, 3 runs (5 atoms, 3 bands): from 6 s (89 irreducible k-points) to 7 s (556 irreducible k-points) on 4 vCPUs (AMD EPYC), summing to 19 s.", "Together these used 11 vCPU-minutes."]}}